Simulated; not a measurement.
{"formula": "Sc2MgRh4Ga", "space_group": "P4/mmm", "property": "electric field gradients and quadrupole couplings", "method": {"name": "r²SCAN", "program": "dft", "known_error": "In our tests on 74 crystals, 83 quadrupole couplings of various elements lay typically 10% from the measured ones, and within 25% four times in five, though small ones can be far off."}, "caution": "Some of these results are doubtful; see the notes after them.", "values": {"sites": null}, "structure": {"cell": {"a": 4.411, "c": 6.244}, "sites": [["Sc", "1a", 0, 0, 0], ["Sc", "1d", 0.5, 0.5, 0.5], ["Mg", "1b", 0, 0, 0.5], ["Rh", "4i", 0, 0.5, 0.244], ["Ga", "1c", 0.5, 0.5, 0]], "relaxed_in": "r²SCAN", "starting_structure": "a calculated one from the Open Quantum Materials Database"}, "ground_state": {"method": "r²SCAN", "program": "dft", "energy_above_hull_meV_per_atom": 0, "magnetic_order": "none"}, "notes_on_the_results": {"notes": ["The gradients are for atoms at rest. Vzz is the tensor's principal value of largest size, in 10²¹ V/m², and η its asymmetry. C_Q is the size of eQVzz/h, for ⁶⁹Ga, which has spin 3/2 and Q = +171 mb (Stone, IAEA, INDC(NDS)-0833, 2021). A site's number counts its element's sites in the structure's order. None is given as a value, since a gradient at Ga didn't settle.", "The gradient at Ga didn't settle, since its Vzz of about −0.11 changes by 0.05 on a coarser mesh of k-points.", "Vzz at other sites: Sc1 −0.41, Sc2 +0.66, Mg +0.09, Rh +1.26.", "At another element's site that isn't called unsure, a coarser mesh of k-points may change the gradient by up to a quarter, or by 0.04 × 10²¹ V/m² where it is small."]}, "run_times": {"this_property": ["r²SCAN single point with electric field gradients (8 atoms, 3,042 k-points): 14 s on 16 vCPUs (AMD EPYC).", "r²SCAN single point with electric field gradients (8 atoms, 1,400 k-points): 24 s on 4 vCPUs (AMD EPYC).", "Together these used 5.3 vCPU-minutes."]}}